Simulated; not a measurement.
{"material": "amorphous La₅₄Hf₄₆ oxynitride with 33% N", "family": "amorphous high-κ oxides", "design": {"base": "La", "second": "Hf", "second_percent": 46, "third": null, "third_percent": 0, "fourth": null, "fourth_percent": 0, "nitrogen": 33}, "nominal_atomic_percent": {"Hf": 18.51, "La": 21.73, "N": 19.72, "O": 40.04}, "method": "One cell of this glass, which learned potentials quenched from the melt and DFT then relaxed. One cell's values scatter about the glass's. Springs kept the hot anions from pairing. So fast a quench leaves more disorder than a real glass has, and the composition may really crystallise or unmix. VASP then calculated the cells in r²SCAN+rVV10 at one k-point, without spin. A learned potential proposes how the ions follow a strain or a field, and directions in which it slides are pinned. That can leave one cell's modulus a fifth too high. The moduli are Voigt's averages, an upper bound. Neighbours are counted within 1.32 times the cation's usual distance to its three nearest anions, and their means are over the cations. The mean bond length averages each kind of bond's median. The formation energy is from the elements' crystals and molecules, with no correction. The electrons' responses are plain r²SCAN's. The spectrum is of independent electrons on a finer mesh, with the empty bands raised by HSE06's shift. Tauc's line is fitted where α is 30,000 to 200,000 per cm, and no gap is given where it ends well below the cells' lowest transitions. The index is at 633 nm, from ε∞ in a finite field, with that spectrum's dispersion.", "check_against_measurements": {"summary": "Against measurements on dense films and bulk glasses of oxides and oxynitrides, this method's mean error, and its root-mean-square error in a change, were: density 1% low and 5% (45 cases); Young's modulus 18% low and 21% (29 cases); index 1% high and 3% (34 cases); dielectric constant κ 3% low and 37% (76 cases); Tauc gap 13% low and 23% (31 cases, and 1 with no value). Over amorphous materials of all sorts, they were 1% high and 2% for 50 bond lengths, and 1% high and 13% for 53 coordination numbers. No formation energy or thermal conductivity was compared.", "properties": {"density": {"bar": "met", "least_change_taken_as_resolved": "12%"}, "Young's modulus": {"bar": "missed, with an error in a change of 21% (23% among films), against a bar of 11% and 64% for predicting no change", "least_change_taken_as_resolved": "26%"}, "refractive index": {"bar": "missed, with an error in a change of 4.1% among films, against a bar of 3.5% and 19% for predicting no change", "least_change_taken_as_resolved": "7%"}, "dielectric constant κ": {"bar": "missed, with an error in a change of 37% (45% among films), against a bar of 15% and 90% for predicting no change", "least_change_taken_as_resolved": "57%"}, "Tauc gap": {"bar": "missed, with an error in a change of 23%, against a bar of 9% and 39% for predicting no change", "least_change_taken_as_resolved": "26%"}, "mean bond length": {"bar": "missed, with an error in a change of 2.7% among films, against a bar of 2% and 22% for predicting no change", "least_change_taken_as_resolved": "4%"}, "mean coordination number": {"bar": "missed, with an error in a change of 13% (15% among films), against a bar of 10% and 69% for predicting no change", "least_change_taken_as_resolved": "17%"}}}, "known_limit": "In the comparison with measurements, five of nine films with much La or Zr had a calculated κ of 1.6 to 1.8 times the measured one, though two of LaLuO₃ had a third too little. So a rise in κ that comes from adding either may not be real.", "atoms_in_the_cell": {"Hf": 19, "La": 22, "N": 20, "O": 41}, "density_g_per_cm3": 7.586, "youngs_modulus_gpa": 103.401, "mean_coordination": 5.951, "mean_bond_length_angstrom": 2.339, "formation_energy_ev_per_atom": -3.005, "static_dielectric_constant": 23.614, "refractive_index": 2.291, "tauc_gap_ev": 3.214, "bulk_modulus_gpa": 87.722, "shear_modulus_gpa": 39.661, "electronic_dielectric_constant": 4.961, "hse06_gap_between_levels_at_gamma_ev": 3.296, "failures": [], "structure_from_the_learned_potential": {"cubic_cell_side_angstrom": 11.785, "positions_angstrom": {"Hf": [[4.35, 2.816, 6.734], [6.319, 9.535, 8.134], [8.022, 6.763, 5.772], [10.099, 6.854, 3.276], [10.662, 9.958, 4.542], [7.02, 7.057, 9.93], [1.033, 5.293, 2.401], [1.061, 1.968, 8.235], [7.003, 6.031, 1.029], [10.087, 1.418, 10.936], [3.108, 10.737, 2.129], [4.619, 8.832, 11.325], [4.011, 5.668, 1.619], [4.867, 9.154, 5.325], [7.943, 9.908, 5.616], [11.365, 10.024, 1.432], [4.602, 5.936, 4.701], [9.913, 6.921, 0.008], [6.901, 0.779, 8.617]], "La": [[8.65, 10.274, 10.75], [1.439, 6.848, 11.064], [10.296, 4.363, 9.308], [0.813, 10.761, 10.205], [9.916, 3.735, 1.518], [6.853, 9.006, 2.227], [7.208, 3.91, 3.984], [10.698, 8.205, 8.208], [3.001, 8.484, 8.18], [7.261, 4.189, 7.573], [9.987, 0.214, 7.426], [5.999, 2.569, 0.968], [4.241, 4.384, 10.018], [3.824, 0.533, 9.694], [1.723, 2.474, 0.456], [1.709, 7.939, 4.524], [2.247, 11.447, 5.901], [1.983, 5.371, 7.145], [8.845, 0.526, 2.693], [10.618, 3.711, 5.344], [2.95, 2.884, 3.712], [5.853, 0.555, 4.908]], "N": [[2.24, 4.85, 0.664], [5.72, 6.463, 2.72], [7.348, 11.291, 7.112], [7.993, 8.665, 9.172], [3.78, 7.431, 5.753], [11.012, 3.182, 11.275], [6.482, 10.193, 4.228], [8.577, 1.006, 9.568], [6.769, 8.44, 6.422], [3.718, 1.456, 5.464], [3.63, 4.336, 5.651], [4.418, 10.14, 7.008], [1.514, 10.012, 1.076], [3.334, 9.983, 4.03], [6.476, 5.5, 5.661], [2.815, 5.942, 3.291], [9.087, 5.498, 4.403], [8.357, 5.829, 11.026], [11.113, 6.054, 1.426], [6.452, 7.885, 11.748]], "O": [[1.734, 1.326, 10.345], [7.619, 4.209, 1.702], [10.903, 11.593, 0.055], [0.059, 6.054, 4.123], [6.66, 1.59, 3.003], [3.582, 7.338, 0.27], [3.342, 10.059, 10.227], [2.921, 0.954, 2.165], [8.755, 1.801, 0.671], [0.304, 3.926, 7.876], [11.191, 1.335, 9.116], [9.241, 11.45, 4.894], [8.868, 6.135, 7.453], [8.653, 7.171, 1.761], [11.019, 11.249, 2.986], [1.014, 8.589, 9.449], [9.317, 3.16, 7.099], [11.052, 6.412, 10.109], [5.442, 4.922, 0.19], [11.273, 8.636, 3.059], [0.991, 7.395, 6.839], [10.527, 10.374, 9.111], [8.456, 10.386, 1.372], [2.935, 2.959, 8.248], [6.306, 2.61, 6.009], [4.166, 2.302, 11.302], [4.692, 3.763, 2.561], [4.772, 10.12, 1.114], [9.433, 2.709, 3.679], [9.909, 9.614, 6.508], [9.002, 8.378, 4.407], [0.643, 3.4, 2.756], [6.02, 5.455, 9.058], [1.988, 0.029, 8.181], [10.503, 8.841, 11.717], [0.353, 1.413, 6.445], [0.601, 9.917, 5.406], [6.121, 11.106, 9.695], [5.175, 8.238, 9.33], [2.721, 6.113, 9.221], [5.573, 2.35, 8.597]]}}, "structure_relaxed_by_dft": {"cubic_cell_side_angstrom": 11.736, "positions_angstrom": {"Hf": [[4.305, 2.749, 6.841], [6.314, 9.504, 8.092], [8.013, 6.613, 5.792], [10.068, 6.853, 3.255], [10.66, 9.951, 4.469], [6.96, 6.98, 9.921], [1.035, 5.258, 2.355], [1.046, 1.965, 8.187], [6.966, 5.974, 1.134], [9.871, 1.503, 10.69], [3.094, 10.657, 2.128], [4.622, 8.794, 11.305], [3.984, 5.684, 1.664], [4.857, 9.018, 5.284], [7.949, 9.784, 5.583], [11.304, 10.059, 1.374], [4.673, 5.807, 4.714], [9.837, 6.966, 0.007], [6.785, 0.914, 8.362]], "La": [[8.538, 10.224, 10.697], [1.397, 7.007, 11.083], [10.267, 4.53, 9.229], [0.675, 10.834, 10.113], [9.791, 3.805, 1.368], [6.851, 8.978, 2.216], [7.484, 3.625, 4.227], [10.617, 8.289, 8.179], [2.988, 8.449, 8.181], [7.334, 4.057, 7.751], [9.854, 0.409, 7.186], [5.986, 2.557, 1.072], [4.111, 4.349, 10.093], [3.827, 0.493, 9.816], [1.728, 2.388, 0.531], [1.706, 7.847, 4.548], [2.249, 11.384, 5.872], [1.991, 5.339, 7.146], [8.933, 0.553, 2.537], [10.815, 3.683, 5.172], [2.945, 2.885, 3.767], [5.826, 0.447, 4.897]], "N": [[2.253, 4.833, 0.643], [5.681, 6.536, 2.748], [7.353, 11.171, 7.045], [7.998, 8.556, 9.177], [3.791, 7.29, 5.755], [10.84, 3.176, 11.095], [6.433, 10.056, 4.228], [8.447, 1.668, 9.093], [6.793, 8.31, 6.429], [3.724, 1.436, 5.504], [3.672, 4.261, 5.695], [4.445, 10.042, 6.966], [1.51, 10.036, 0.975], [3.322, 9.869, 4.027], [6.526, 5.279, 5.73], [2.793, 5.83, 3.337], [9.1, 5.466, 4.377], [8.338, 5.742, 11.033], [11.091, 6.077, 1.359], [6.464, 7.87, 11.726]], "O": [[1.685, 1.419, 10.28], [7.552, 4.191, 1.879], [10.749, 11.687, 0.051], [0.064, 6.022, 4.075], [6.739, 1.521, 3.07], [3.555, 7.356, 0.375], [3.326, 9.951, 10.188], [2.924, 0.9, 2.261], [8.494, 1.798, 0.472], [0.185, 3.889, 7.702], [11.147, 1.206, 9.011], [9.132, 11.375, 4.733], [8.866, 5.974, 7.485], [8.623, 7.149, 1.765], [11.091, 11.271, 2.97], [0.936, 8.671, 9.361], [9.099, 3.012, 6.356], [11.006, 6.471, 10.07], [5.418, 4.916, 0.259], [11.241, 8.642, 2.979], [0.978, 7.35, 6.828], [10.299, 10.439, 9.099], [8.568, 10.265, 1.377], [2.802, 3.113, 8.219], [6.321, 2.218, 6.491], [4.053, 2.254, 11.446], [4.672, 3.778, 2.652], [4.782, 10.135, 1.098], [9.591, 2.675, 3.426], [9.923, 9.699, 6.446], [9.048, 8.311, 4.425], [0.652, 3.379, 2.752], [5.956, 5.344, 9.078], [2.056, 0.092, 8.151], [10.516, 8.861, 11.591], [0.375, 1.422, 6.347], [0.631, 9.852, 5.364], [6.202, 11.137, 9.605], [5.179, 8.189, 9.325], [2.653, 6.137, 9.262], [5.27, 2.266, 8.808]]}}, "run_times": ["melt and quench on the learned potential PET-MAD-S 1.6 (with VASP's single points, to correct its pressure), 6 runs (99 to 102 atoms): 5,441 to 11,297 s each on 4 vCPUs (AMD EPYC).", "r²SCAN+rVV10 relaxation in VASP, 6 runs (99 to 102 atoms): 1,081 to 3,230 s each on 16 vCPUs (AMD EPYC).", "r²SCAN response to a field in VASP, 4 runs (99 to 102 atoms): 2,163 to 5,743 s each on 16 vCPUs (AMD EPYC).", "r²SCAN+rVV10 force constants in VASP, 4 runs (99 to 102 atoms): 1,312 to 2,074 s each on 16 vCPUs (AMD EPYC, Intel Xeon).", "r²SCAN+rVV10 elastic constants in VASP, 6 runs (99 to 102 atoms): 1,622 to 4,719 s each on 16 vCPUs (AMD EPYC).", "HSE06 levels in VASP, 4 runs (99 to 102 atoms): 442 to 684 s each on 16 vCPUs (AMD EPYC).", "r²SCAN optical spectrum in VASP, 4 runs (99 to 102 atoms): 892 to 1,222 s each on 16 vCPUs (AMD EPYC)."]}